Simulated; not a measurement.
{"formula": "AgMgBr4", "space_group": "P-1", "property": "band gap", "method": {"name": "HSE06, without phonons or spin–orbit coupling", "program": "dft", "known_error": "We have no test on such magnets, and in our tests on 44 magnetic insulators of 3d metals HSE06 missed the measured gap by 0.7 eV on average."}, "notes": ["Whether the gap is direct is judged in the zone of the magnetic cell, which is 4 times as large as the crystal's primitive cell and folds its bands.", "The remaining notes are on the crystal's structure and ground state.", "r²SCAN+rVV10 can choose the wrong magnetic order, or give one to a crystal that really has none."], "caution": "The crystal's structure or ground state is in some doubt; see the notes after the results.", "values": {"band_gap_eV": 1.04, "gap_type": "indirect", "least_direct_gap_eV": 1.19, "sizes_of_the_largest_moments_within_atomic_spheres_μB": {"Ag": 0.31, "Br": 0.13}}, "structure": {"cell": {"a": 3.926, "b": 6.649, "c": 7.158, "alpha": 63.77, "beta": 76.78, "gamma": 86.22}, "sites": [["Ag", "1a", 0, 0, 0], ["Mg", "1e", 0.5, 0.5, 0], ["Br", "2i", 0.0871, 0.7805, 0.7635], ["Br", "2i", 0.3503, 0.6955, 0.2539]], "relaxed_in": "r²SCAN+rVV10", "starting_structure": "a calculated one from the Alexandria database"}, "ground_state": {"method": "r²SCAN+rVV10", "program": "dft", "energy_above_hull_meV_per_atom": 21, "band_gap_eV": 0.29, "magnetic_order": "antiferromagnetic"}, "notes_on_the_results": {"notes": ["The remaining notes are on the crystal's structure and ground state.", "The crystal's relaxation began in space group C2/m with 6 atoms in the primitive cell, and didn't keep that symmetry.", "Against the structure on which the magnetic orders were first compared, the lowest one's relaxation strains the crystal by up to 6.8% and shifts atoms by up to 0.13 Å."]}, "run_times": {"this_property": ["HSE06 single point with band energies, 2 runs (24 atoms, 12 k-points, spin-polarised): 87 s (bands at 7 k-points) and 94 s (bands at 10 k-points) on 32 vCPUs (Intel Xeon)."]}}